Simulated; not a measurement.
{"formula": "TiTa6Ru5", "space_group": "Cmmm", "property": "electric field gradients and quadrupole couplings", "method": {"name": "r²SCAN", "program": "dft", "known_error": "In our tests on 74 crystals, 83 quadrupole couplings of various elements lay typically 10% from the measured ones, and within 25% four times in five, though small ones can be far off."}, "notes": ["The gradients are for atoms at rest. Vzz is the tensor's principal value of largest size. A coupling is the size of eQVzz/h, for the isotope's tabulated quadrupole moment Q (Stone, IAEA, INDC(NDS)-0833, 2021). A site's number counts its element's sites in the structure's order.", "Spin–orbit coupling is left out, which can move the gradients at and beside Ta. In our tests it moved some heavy elements' by next to nothing, and Bi's in Bi₂Se₃ by over half."], "caution": "Some of these results are doubtful; see the notes after them.", "values": {"sites": {"Ti": {"Vzz_1e21_V_per_m2": -0.69, "asymmetry": 0.05, "Vzz_axis": "along c", "isotope": "49Ti", "quadrupole_coupling_size_MHz": 4.13, "highest_NQR_line_MHz": 0.886}, "Ta1": {"Vzz_1e21_V_per_m2": 1.71, "asymmetry": 0.92, "isotope": "181Ta", "quadrupole_coupling_size_MHz": 131, "highest_NQR_line_MHz": 25.5}, "Ta2": {"Vzz_1e21_V_per_m2": -4.33, "asymmetry": 0.75, "isotope": "181Ta", "quadrupole_coupling_size_MHz": 332, "highest_NQR_line_MHz": 66.8}, "Ru1": {"Vzz_1e21_V_per_m2": -11.1, "asymmetry": 0.01, "isotope": "101Ru", "quadrupole_coupling_size_MHz": 123, "highest_NQR_line_MHz": 36.9}, "Ru2": {"Vzz_1e21_V_per_m2": 5.86, "asymmetry": 0.01, "isotope": "101Ru", "quadrupole_coupling_size_MHz": 65.2, "highest_NQR_line_MHz": 19.6}, "Ru3": {"Vzz_1e21_V_per_m2": -0.46, "asymmetry": 0.64, "isotope": "101Ru", "quadrupole_coupling_size_MHz": 5.17, "highest_NQR_line_MHz": 1.45}}}, "structure": {"cell": {"a": 4.451, "b": 13.415, "c": 6.34}, "sites": [["Ti", "2a", 0, 0, 0], ["Ta", "4l", 0, 0.5, 0.2487], ["Ta", "8n", 0, 0.1647, 0.2477], ["Ru", "2d", 0, 0, 0.5], ["Ru", "4i", 0, 0.3306, 0], ["Ru", "4j", 0, 0.332, 0.5]], "relaxed_in": "r²SCAN", "starting_structure": "a calculated one from the Alexandria database"}, "ground_state": {"method": "r²SCAN", "program": "dft", "energy_above_hull_meV_per_atom": 99, "magnetic_order": "none"}, "notes_on_the_results": {"notes": ["At Ta1, Ta2, Ru1, Ru2 and Ru3, a coarser mesh of k-points may change the gradient by up to a quarter, or by 0.04 × 10²¹ V/m² where it is small.", "Where the asymmetry is near 1, Vzz's sign and axis say little."]}, "run_times": {"this_property": ["r²SCAN single point with electric field gradients, 2 runs (12 atoms): 11 s (960 k-points) and 12 s (480 k-points) on 16 vCPUs."]}}